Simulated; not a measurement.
{"material": "amorphous Ta₅₂Y₄₈ oxide", "family": "amorphous high-κ oxides", "design": {"base": "Y", "second": "Ta", "second_percent": 52, "third": null, "third_percent": 0, "fourth": null, "fourth_percent": 0, "nitrogen": 0}, "nominal_atomic_percent": {"O": 66.89, "Ta": 17.22, "Y": 15.89}, "method": "One cell of this glass, which learned potentials quenched from the melt and DFT then relaxed. One cell's values scatter about the glass's. Springs kept the hot anions from pairing. So fast a quench leaves more disorder than a real glass has, and the composition may really crystallise or unmix. VASP then calculated the cells in r²SCAN+rVV10 at one k-point, without spin. A cell counts as relaxed if no force is over 0.15 eV/Å. A learned potential proposes how the ions follow a strain or a field, and directions in which it slides are pinned. That can leave one cell's modulus a fifth too high. The moduli are Voigt's averages, an upper bound. Neighbours are counted within 1.32 times the cation's usual distance to its three nearest anions, and their means are over the cations. The mean bond length averages each kind of bond's median. The formation energy is from the elements' crystals and molecules, whose runs had their own cutoff and k-meshes, with no correction. The electrons' responses are plain r²SCAN's. The spectrum is of independent electrons on a finer mesh, with the empty bands raised by HSE06's shift. Tauc's line is fitted where α is 30,000 to 200,000 per cm, and no gap is given where it ends well below the cells' lowest transitions. The index is at 633 nm, from ε∞ in a finite field, with that spectrum's dispersion.", "check_against_measurements": {"summary": "Against measurements on dense films and bulk glasses of oxides and oxynitrides, this method's mean error, and its root-mean-square error in a change, were: density 1% low and 5% (45 cases); Young's modulus 18% low and 21% (29 cases); index 1% high and 3% (34 cases); dielectric constant κ 3% low and 37% (76 cases); Tauc gap 13% low and 23% (31 cases, and 1 with no value). Over amorphous materials of all sorts, they were 1% high and 2% for 50 bond lengths, and 1% high and 13% for 53 coordination numbers. No formation energy or thermal conductivity was compared.", "properties": {"density": {"bar": "met", "least_change_taken_as_resolved": "12%"}, "Young's modulus": {"bar": "missed, with an error in a change of 21% (23% among films), against a bar of 11% and 64% for predicting no change", "least_change_taken_as_resolved": "26%"}, "refractive index": {"bar": "missed, with an error in a change of 4.1% among films, against a bar of 3.5% and 19% for predicting no change", "least_change_taken_as_resolved": "7%"}, "dielectric constant κ": {"bar": "missed, with an error in a change of 37% (45% among films), against a bar of 15% and 90% for predicting no change", "least_change_taken_as_resolved": "57%"}, "Tauc gap": {"bar": "missed, with an error in a change of 23%, against a bar of 9% and 39% for predicting no change", "least_change_taken_as_resolved": "26%"}, "mean bond length": {"bar": "missed, with an error in a change of 2.7% among films, against a bar of 2% and 22% for predicting no change", "least_change_taken_as_resolved": "4%"}, "mean coordination number": {"bar": "missed, with an error in a change of 13% (15% among films), against a bar of 10% and 69% for predicting no change", "least_change_taken_as_resolved": "17%"}}}, "atoms_in_the_cell": {"O": 68, "Ta": 17, "Y": 17}, "density_g_per_cm3": 7.019, "youngs_modulus_gpa": 90.273, "mean_coordination": 6.441, "mean_bond_length_angstrom": 2.173, "formation_energy_ev_per_atom": -3.47, "static_dielectric_constant": 18.634, "refractive_index": 2.054, "tauc_gap_ev": 5.024, "bulk_modulus_gpa": 96.926, "shear_modulus_gpa": 33.564, "electronic_dielectric_constant": 4.079, "hse06_gap_between_levels_at_gamma_ev": 4.699, "failures": [], "structure_from_the_learned_potential": {"cubic_cell_side_angstrom": 11.09, "positions_angstrom": {"O": [[2.408, 2.182, 0.668], [8.075, 3.991, 1.183], [6.2, 7.023, 6.619], [5.104, 4.143, 6.441], [10.462, 9.143, 9.295], [10.875, 8.21, 6.847], [3.989, 4.66, 8.915], [3.406, 1.525, 3.479], [1.772, 0.041, 9.883], [1.188, 6.218, 8.558], [7.844, 6.913, 2.502], [3.917, 9.854, 3.529], [9.353, 2.647, 6.509], [8.038, 9.295, 8.95], [3.811, 9.379, 7.022], [7.471, 0.311, 10.311], [9.156, 0.148, 6.825], [5.751, 4.762, 0.314], [8.756, 8.936, 4.091], [4.961, 7.508, 8.907], [7.839, 7.161, 10.799], [8.547, 9.666, 0.967], [6.751, 4.595, 3.559], [2.351, 8.749, 9.248], [10.582, 2.289, 1.007], [9.047, 3.656, 8.855], [6.447, 9.44, 2.673], [6.453, 4.881, 8.475], [0.377, 7.523, 10.999], [8.261, 8.54, 6.516], [0.718, 1.655, 5.089], [9.977, 6.656, 4.797], [4.247, 4.133, 2.355], [0.741, 2.119, 7.892], [8.177, 4.9, 5.943], [5.424, 7.217, 4.239], [5.461, 7.915, 0.978], [10.565, 10.371, 4.885], [2.162, 5.719, 0.419], [5.076, 10.651, 9.257], [8.286, 0.669, 3.938], [9.46, 3.508, 3.489], [0.119, 4.673, 6.637], [5.745, 2.182, 4.371], [4.362, 2.124, 9.902], [2.807, 3.659, 5.209], [1.477, 3.9, 9.802], [9.858, 0.746, 9.456], [1.023, 0.297, 2.716], [10.781, 10.474, 0.37], [5.994, 1.987, 1.404], [3.517, 7.05, 2.507], [6.345, 2.029, 7.169], [4.917, 10.816, 0.794], [10.785, 5.53, 2.217], [3.659, 2.419, 7.543], [1.04, 3.466, 2.834], [6.702, 2.624, 9.725], [1.568, 8.58, 5.037], [1.713, 6.095, 4.052], [2.389, 9.051, 0.799], [10.157, 4.906, 10.853], [9.188, 6.278, 8.272], [6.516, 10.384, 5.639], [3.375, 6.192, 6.683], [3.686, 0.69, 5.853], [11.076, 8.636, 2.84], [1.245, 10.742, 6.899]], "Ta": [[7.397, 8.092, 1.234], [4.219, 2.472, 5.551], [0.702, 5.732, 10.291], [1.123, 9.398, 10.569], [9.375, 8.126, 7.966], [10.785, 8.37, 4.706], [5.374, 3.18, 8.368], [8.325, 10.396, 5.262], [4.821, 8.339, 2.905], [9.928, 3.929, 1.692], [6.082, 3.879, 1.937], [9.122, 10.299, 10.269], [5.679, 0.928, 10.672], [9.462, 4.511, 7.238], [5.048, 6.062, 7.699], [11.05, 1.006, 6.583], [1.902, 1.926, 2.428]], "Y": [[1.388, 7.088, 2.054], [8.199, 1.682, 8.345], [4.228, 8.939, 10.545], [3.503, 4.073, 0.015], [5.911, 9.153, 7.406], [2.143, 10.71, 4.685], [7.654, 6.741, 4.702], [2.091, 7.987, 7.178], [3.129, 0.175, 8.025], [0.605, 1.867, 10.225], [7.832, 5.018, 10.283], [7.773, 2.957, 4.823], [0.177, 4.731, 4.376], [10.058, 10.602, 2.549], [5.469, 0.373, 3.051], [2.108, 4.176, 7.633], [3.734, 5.56, 4.235]]}}, "structure_relaxed_by_dft": {"cubic_cell_side_angstrom": 11.032, "positions_angstrom": {"O": [[2.415, 2.145, 0.711], [8.039, 3.902, 1.245], [6.184, 6.99, 6.554], [5.056, 4.152, 6.332], [10.397, 9.066, 9.268], [10.799, 8.195, 6.803], [3.994, 4.641, 8.858], [3.346, 1.595, 3.514], [1.785, 0.033, 9.836], [1.195, 6.182, 8.54], [7.827, 6.798, 2.457], [3.928, 9.832, 3.49], [9.367, 2.621, 6.497], [7.981, 9.31, 8.873], [3.768, 9.348, 6.958], [7.455, 0.337, 10.334], [9.072, 0.156, 6.756], [5.736, 4.727, 0.358], [8.714, 8.87, 4.034], [4.951, 7.488, 8.842], [7.818, 7.111, 10.7], [8.549, 9.581, 0.976], [6.719, 4.607, 3.598], [2.337, 8.692, 9.195], [10.559, 2.165, 1.117], [9.002, 3.608, 8.841], [6.45, 9.362, 2.628], [6.441, 4.847, 8.408], [0.353, 7.463, 10.968], [8.196, 8.536, 6.462], [0.712, 1.665, 4.99], [9.914, 6.608, 4.794], [4.206, 4.124, 2.389], [0.797, 2.084, 7.824], [8.114, 4.86, 5.955], [5.4, 7.204, 4.206], [5.447, 7.854, 0.941], [10.466, 10.333, 4.865], [2.176, 5.689, 0.424], [5.083, 10.614, 9.17], [8.172, 0.656, 3.852], [9.402, 3.497, 3.552], [0.123, 4.675, 6.646], [5.693, 2.234, 4.274], [4.313, 2.113, 9.819], [2.691, 3.682, 5.197], [1.495, 3.854, 9.776], [9.837, 0.737, 9.38], [1.065, 0.237, 2.705], [10.75, 10.447, 0.355], [5.925, 1.966, 1.387], [3.502, 6.997, 2.488], [6.39, 2.085, 7.057], [4.886, 10.722, 0.788], [10.675, 5.536, 2.231], [3.653, 2.431, 7.456], [0.972, 3.521, 2.75], [6.647, 2.598, 9.66], [1.56, 8.552, 4.993], [1.677, 6.11, 4.06], [2.393, 8.974, 0.808], [10.122, 4.785, 10.837], [9.149, 6.247, 8.257], [6.423, 10.354, 5.536], [3.355, 6.171, 6.636], [3.706, 0.694, 5.814], [11.014, 8.612, 2.81], [1.232, 10.681, 6.83]], "Ta": [[7.389, 8.018, 1.223], [4.136, 2.487, 5.44], [0.7, 5.675, 10.263], [1.119, 9.327, 10.528], [9.305, 8.1, 7.925], [10.712, 8.326, 4.668], [5.349, 3.161, 8.287], [8.253, 10.322, 5.199], [4.794, 8.299, 2.85], [9.912, 3.878, 1.752], [6.049, 3.844, 1.993], [9.076, 10.253, 10.227], [5.632, 0.921, 10.618], [9.406, 4.502, 7.241], [5.031, 6.035, 7.641], [10.977, 1.014, 6.498], [1.829, 1.93, 2.447]], "Y": [[1.367, 7.049, 2.058], [8.171, 1.654, 8.313], [4.215, 8.887, 10.465], [3.501, 4.03, 0.034], [5.863, 9.134, 7.329], [2.178, 10.64, 4.655], [7.601, 6.651, 4.655], [2.067, 7.958, 7.124], [3.09, 0.214, 7.982], [0.605, 1.834, 10.201], [7.786, 4.938, 10.276], [7.702, 2.93, 4.876], [0.188, 4.7, 4.409], [10.01, 10.606, 2.519], [5.518, 0.355, 3.058], [2.095, 4.163, 7.601], [3.71, 5.567, 4.243]]}}, "run_times": ["melt and quench on the learned potential PET-MAD-S 1.6 (with VASP's single points, to correct its pressure), 6 runs (102 to 103 atoms): 6,315 to 9,760 s each on 4 vCPUs (AMD EPYC).", "r²SCAN+rVV10 relaxation in VASP, 6 runs (102 to 103 atoms): 449 to 1,371 s each on 16 vCPUs (AMD EPYC, Intel Xeon).", "r²SCAN response to a field in VASP, 4 runs (102 to 103 atoms): 1,444 to 2,786 s each on 16 vCPUs (AMD EPYC, Intel Xeon).", "r²SCAN+rVV10 force constants in VASP, 4 runs (102 to 103 atoms): 737 to 993 s each on 16 vCPUs (AMD EPYC, Intel Xeon).", "r²SCAN+rVV10 elastic constants in VASP, 6 runs (102 to 103 atoms): 1,051 to 1,354 s each on 16 vCPUs (AMD EPYC, Intel Xeon).", "HSE06 levels in VASP, 4 runs (102 to 103 atoms): 254 to 581 s each on 16 vCPUs (AMD EPYC, Intel Xeon).", "r²SCAN optical spectrum in VASP, 4 runs (102 to 103 atoms): 654 to 1,527 s each on 16 vCPUs (AMD EPYC, Intel Xeon)."]}